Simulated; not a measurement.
{"formula": "Hf2ON2", "space_group": "P1", "property": "electric field gradients and quadrupole couplings", "method": {"name": "r²SCAN", "program": "dft", "known_error": "In our tests on 74 crystals, 83 quadrupole couplings of various elements lay typically 10% from the measured ones, and within 25% four times in five, though small ones can be far off."}, "notes": ["The gradients are for atoms at rest. Vzz is the tensor's principal value of largest size. A coupling is the size of eQVzz/h, for the isotope's tabulated quadrupole moment Q (Stone, IAEA, INDC(NDS)-0833, 2021). A site's number counts its element's sites in the structure's order.", "Spin–orbit coupling is left out, which can move the gradients at and beside Hf. In our tests it moved some heavy elements' by next to nothing, and Bi's in Bi₂Se₃ by over half.", "The remaining notes are on the crystal's structure and ground state.", "The gap in r²SCAN is typically 20 to 30% too narrow, by our tests."], "caution": "Some of these results are doubtful; see the notes after them.", "structure": {"cell": {"a": 8.693, "b": 8.703, "c": 8.711, "alpha": 109.41, "beta": 109.48, "gamma": 109.4}, "sites": [["Hf", "1a", 0, 0, 0], ["Hf", "1a", 0.0041, 0.4779, 0.4836], ["Hf", "1a", 0.0356, 0.2459, 0.776], ["Hf", "1a", 0.2165, 0.453, 0.2399], ["Hf", "1a", 0.2462, 0.6942, 0.9542], ["Hf", "1a", 0.2524, 0.2067, 0.4536], ["Hf", "1a", 0.2951, 0.0305, 0.7478], ["Hf", "1a", 0.4741, 0.7377, 0.6999], ["Hf", "1a", 0.4897, 0.4702, 0.9807], ["Hf", "1a", 0.5128, 0.9926, 0.5034], ["Hf", "1a", 0.534, 0.238, 0.2771], ["Hf", "1a", 0.7265, 0.9631, 0.2468], ["Hf", "1a", 0.7457, 0.7738, 0.5276], ["Hf", "1a", 0.7542, 0.2757, 0.0286], ["Hf", "1a", 0.7777, 0.5151, 0.7393], ["Hf", "1a", 0.9594, 0.7292, 0.2002], ["O", "1a", 0.0379, 0.9679, 0.7528], ["O", "1a", 0.059, 0.7664, 0.0136], ["O", "1a", 0.2295, 0.7636, 0.7345], ["O", "1a", 0.2308, 0.9407, 0.4548], ["O", "1a", 0.4503, 0.9522, 0.2138], ["O", "1a", 0.5137, 0.7352, 0.9625], ["O", "1a", 0.739, 0.7102, 0.2642], ["O", "1a", 0.7595, 0.5234, 0.4709], ["N", "1a", 0.0152, 0.5399, 0.2708], ["N", "1a", 0.2422, 0.4559, 0.5083], ["N", "1a", 0.2614, 0.2543, 0.7178], ["N", "1a", 0.2722, 0.2238, 0.2147], ["N", "1a", 0.2792, 0.5072, 0.0386], ["N", "1a", 0.4709, 0.7168, 0.4452], ["N", "1a", 0.4878, 0.2491, 0.0245], ["N", "1a", 0.5374, 0.2593, 0.5338], ["N", "1a", 0.5427, 0.0201, 0.7604], ["N", "1a", 0.7314, 0.4842, 0.9493], ["N", "1a", 0.7317, 0.7476, 0.7637], ["N", "1a", 0.7742, 0.2159, 0.2572], ["N", "1a", 0.7764, 0.0304, 0.5217], ["N", "1a", 0.954, 0.2124, 0.9752], ["N", "1a", 0.9657, 0.9928, 0.2287], ["N", "1a", 0.9894, 0.4497, 0.721]], "relaxed_in": "r²SCAN", "starting_structure": "a calculated one from the Materials Project"}, "values": {"sites": {"Hf1": {"Vzz_1e21_V_per_m2": 32.3, "asymmetry": 0.38, "isotope": "177Hf", "quadrupole_coupling_size_MHz": 2634, "highest_NQR_line_MHz": 556}, "Hf2": {"Vzz_1e21_V_per_m2": 32.0, "asymmetry": 0.38, "isotope": "177Hf", "quadrupole_coupling_size_MHz": 2611, "highest_NQR_line_MHz": 551}, "Hf3": {"Vzz_1e21_V_per_m2": -16.2, "asymmetry": 0.66, "isotope": "177Hf", "quadrupole_coupling_size_MHz": 1324, "highest_NQR_line_MHz": 270}, "Hf4": {"Vzz_1e21_V_per_m2": -15.2, "asymmetry": 0.65, "isotope": "177Hf", "quadrupole_coupling_size_MHz": 1241, "highest_NQR_line_MHz": 254}, "Hf5": {"Vzz_1e21_V_per_m2": -19.0, "asymmetry": 0.95, "isotope": "177Hf", "quadrupole_coupling_size_MHz": 1544, "highest_NQR_line_MHz": 299}, "Hf6": {"Vzz_1e21_V_per_m2": -16.8, "asymmetry": 0.52, "isotope": "177Hf", "quadrupole_coupling_size_MHz": 1365, "highest_NQR_line_MHz": 284}, "Hf7": {"Vzz_1e21_V_per_m2": -25.7, "asymmetry": 0.5, "isotope": "177Hf", "quadrupole_coupling_size_MHz": 2098, "highest_NQR_line_MHz": 438}, "Hf8": {"Vzz_1e21_V_per_m2": -10.9, "asymmetry": 0.53, "isotope": "177Hf", "quadrupole_coupling_size_MHz": 886, "highest_NQR_line_MHz": 184}, "Hf9": {"Vzz_1e21_V_per_m2": 29.9, "asymmetry": 0.65, "isotope": "177Hf", "quadrupole_coupling_size_MHz": 2434, "highest_NQR_line_MHz": 498}, "Hf10": {"Vzz_1e21_V_per_m2": 32.3, "asymmetry": 0.37, "isotope": "177Hf", "quadrupole_coupling_size_MHz": 2633, "highest_NQR_line_MHz": 556}, "Hf11": {"Vzz_1e21_V_per_m2": 31.9, "asymmetry": 0.7, "isotope": "177Hf", "quadrupole_coupling_size_MHz": 2602, "highest_NQR_line_MHz": 529}, "Hf12": {"Vzz_1e21_V_per_m2": 14.4, "asymmetry": 0.89, "isotope": "177Hf", "quadrupole_coupling_size_MHz": 1177, "highest_NQR_line_MHz": 231}, "Hf13": {"Vzz_1e21_V_per_m2": -22.2, "asymmetry": 0.48, "isotope": "177Hf", "quadrupole_coupling_size_MHz": 1812, "highest_NQR_line_MHz": 379}, "Hf14": {"Vzz_1e21_V_per_m2": -17.4, "asymmetry": 0.84, "isotope": "177Hf", "quadrupole_coupling_size_MHz": 1417, "highest_NQR_line_MHz": 281}, "Hf15": {"Vzz_1e21_V_per_m2": -13.5, "asymmetry": 0.41, "isotope": "177Hf", "quadrupole_coupling_size_MHz": 1100, "highest_NQR_line_MHz": 232}, "Hf16": {"Vzz_1e21_V_per_m2": -31.1, "asymmetry": 0.81, "isotope": "177Hf", "quadrupole_coupling_size_MHz": 2532, "highest_NQR_line_MHz": 505}, "O1": {"Vzz_1e21_V_per_m2": -1.64, "asymmetry": 0.95, "isotope": "17O", "quadrupole_coupling_size_MHz": 1.02, "highest_NQR_line_MHz": 0.271}, "O2": {"Vzz_1e21_V_per_m2": -2.05, "asymmetry": 0.81, "isotope": "17O", "quadrupole_coupling_size_MHz": 1.27, "highest_NQR_line_MHz": 0.346}, "O3": {"Vzz_1e21_V_per_m2": -1.63, "asymmetry": 0.94, "isotope": "17O", "quadrupole_coupling_size_MHz": 1.01, "highest_NQR_line_MHz": 0.269}, "O4": {"Vzz_1e21_V_per_m2": 2.34, "asymmetry": 0.96, "isotope": "17O", "quadrupole_coupling_size_MHz": 1.45, "highest_NQR_line_MHz": 0.386}, "O5": {"Vzz_1e21_V_per_m2": 1.76, "asymmetry": 0.9, "isotope": "17O", "quadrupole_coupling_size_MHz": 1.09, "highest_NQR_line_MHz": 0.294}, "O6": {"Vzz_1e21_V_per_m2": 1.82, "asymmetry": 0.66, "isotope": "17O", "quadrupole_coupling_size_MHz": 1.13, "highest_NQR_line_MHz": 0.316}, "O7": {"Vzz_1e21_V_per_m2": -2.03, "asymmetry": 0.63, "isotope": "17O", "quadrupole_coupling_size_MHz": 1.26, "highest_NQR_line_MHz": 0.354}, "O8": {"Vzz_1e21_V_per_m2": 2.11, "asymmetry": 0.88, "isotope": "17O", "quadrupole_coupling_size_MHz": 1.31, "highest_NQR_line_MHz": 0.352}, "N1": {"Vzz_1e21_V_per_m2": 1.77, "asymmetry": 0.95, "Vzz_axis": "at 72° to its shortest bond (to Hf)", "isotope": "14N", "quadrupole_coupling_size_MHz": 0.876, "highest_NQR_line_MHz": 0.867}, "N2": {"Vzz_1e21_V_per_m2": -1.26, "asymmetry": 0.8, "Vzz_axis": "at 31° to its shortest bond (to Hf)", "isotope": "14N", "quadrupole_coupling_size_MHz": 0.623, "highest_NQR_line_MHz": 0.592}, "N3": {"Vzz_1e21_V_per_m2": 1.52, "asymmetry": 0.28, "Vzz_axis": "at 66° to its shortest bond (to Hf)", "isotope": "14N", "quadrupole_coupling_size_MHz": 0.751, "highest_NQR_line_MHz": 0.617}, "N4": {"Vzz_1e21_V_per_m2": 1.88, "asymmetry": 0.57, "Vzz_axis": "at 71° to its shortest bond (to Hf)", "isotope": "14N", "quadrupole_coupling_size_MHz": 0.929, "highest_NQR_line_MHz": 0.829}, "N5": {"Vzz_1e21_V_per_m2": -0.77, "asymmetry": 0.67, "Vzz_axis": "at 52° to its shortest bond (to Hf)", "isotope": "14N", "quadrupole_coupling_size_MHz": 0.38, "highest_NQR_line_MHz": 0.349}, "N6": {"Vzz_1e21_V_per_m2": -1.08, "asymmetry": 0.94, "Vzz_axis": "at 58° to its shortest bond (to Hf)", "isotope": "14N", "quadrupole_coupling_size_MHz": 0.535, "highest_NQR_line_MHz": 0.527}, "N7": {"Vzz_1e21_V_per_m2": 1.21, "asymmetry": 0.99, "isotope": "14N", "quadrupole_coupling_size_MHz": 0.598, "highest_NQR_line_MHz": 0.596}, "N8": {"Vzz_1e21_V_per_m2": 1.48, "asymmetry": 0.08, "Vzz_axis": "at 79° to its shortest bond (to Hf)", "isotope": "14N", "quadrupole_coupling_size_MHz": 0.731, "highest_NQR_line_MHz": 0.563}, "N9": {"Vzz_1e21_V_per_m2": 1.38, "asymmetry": 0.84, "Vzz_axis": "at 65° to its shortest bond (to Hf)", "isotope": "14N", "quadrupole_coupling_size_MHz": 0.683, "highest_NQR_line_MHz": 0.655}, "N10": {"Vzz_1e21_V_per_m2": 1.91, "asymmetry": 0.26, "Vzz_axis": "at 78° to its shortest bond (to Hf)", "isotope": "14N", "quadrupole_coupling_size_MHz": 0.943, "highest_NQR_line_MHz": 0.768}, "N11": {"Vzz_1e21_V_per_m2": 1.22, "asymmetry": 0.47, "Vzz_axis": "at 83° to its shortest bond (to Hf)", "isotope": "14N", "quadrupole_coupling_size_MHz": 0.601, "highest_NQR_line_MHz": 0.522}, "N12": {"Vzz_1e21_V_per_m2": 1.63, "asymmetry": 0.44, "Vzz_axis": "at 74° to its shortest bond (to Hf)", "isotope": "14N", "quadrupole_coupling_size_MHz": 0.806, "highest_NQR_line_MHz": 0.694}, "N13": {"Vzz_1e21_V_per_m2": 1.03, "asymmetry": 0.06, "Vzz_axis": "at 24° to its shortest bond (to Hf)", "isotope": "14N", "quadrupole_coupling_size_MHz": 0.508, "highest_NQR_line_MHz": 0.388}, "N14": {"Vzz_1e21_V_per_m2": 1.31, "asymmetry": 0.59, "Vzz_axis": "at 63° to its shortest bond (to Hf)", "isotope": "14N", "quadrupole_coupling_size_MHz": 0.647, "highest_NQR_line_MHz": 0.58}, "N15": {"Vzz_1e21_V_per_m2": 1.61, "asymmetry": 0.27, "Vzz_axis": "at 77° to its shortest bond (to Hf)", "isotope": "14N", "quadrupole_coupling_size_MHz": 0.796, "highest_NQR_line_MHz": 0.65}, "N16": {"Vzz_1e21_V_per_m2": 1.31, "asymmetry": 0.69, "Vzz_axis": "at 81° to its shortest bond (to Hf)", "isotope": "14N", "quadrupole_coupling_size_MHz": 0.649, "highest_NQR_line_MHz": 0.598}}}, "ground_state": {"method": "r²SCAN", "program": "dft", "energy_above_hull_meV_per_atom": 2, "magnetic_order": "none"}, "notes_on_the_results": {"notes": ["By Löwdin's projections, N1's p orbital along the axis of Vzz holds 1.41 electrons, and the two across it 1.45 each on average; N10's p orbital along the axis of Vzz holds 1.41 electrons, and the two across it 1.45 each on average; N4's p orbital along the axis of Vzz holds 1.40 electrons, and the two across it 1.45 each on average. These counts move charge from anions to cations, so they compare only between sites with like neighbours, and to about 0.03 electron. In our tests an imbalance of under 0.2 electron followed the gradient poorly.", "Where the asymmetry is near 1, Vzz's sign and axis say little."]}, "run_times": {"this_property": ["r²SCAN single point with electric field gradients (40 atoms, 96 k-points): 2.6 min on 16 vCPUs (AMD EPYC).", "r²SCAN single point (40 atoms, 96 k-points): 2.1 min on 16 vCPUs (AMD EPYC).", "Together these used 77 vCPU-minutes."]}}